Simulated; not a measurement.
{"formula": "K2WF6", "space_group": "C2/m", "property": "refractive index and optical absorption", "method": {"name": "r²SCAN+U by independent particles, moved to HSE06's gap, without excitons, local fields, phonons or spin–orbit coupling", "program": "dft", "known_error": "We have no test on magnets, and in our tests on 54 other crystals with direct gaps over 1.2 eV, it missed the refractive index measured below the gap by 3% on average."}, "notes": ["Those differ slightly, which adds to the error of any difference between the runs, and can by itself fail a check.", "In a magnet one shift for all transitions is crude, and those within an ion's own shell, which colour many such crystals, are missing. If p, d or f levels of W form a band edge, spin–orbit coupling mixes them, which can brighten a weak or forbidden transition, though not one that parity forbids, and can shrink the spread between polarisations.", "Spin–orbit coupling, which is left out, may change the gap and this spectrum.", "The onsets share the error of HSE06's gap. In our one test on a magnet of a 4d or 5d metal HSE06's gap was about 2 eV wider than the measured one, and in 44 magnetic insulators of 3d metals it missed by 0.7 eV on average.", "The remaining notes are on the crystal's structure and ground state.", "The gap in r²SCAN+U may be too narrow, but a U on Mo or W can also open a gap in a crystal that is really a metal.", "The magnetic orders were compared without spin–orbit coupling, which is strong on W, and can change which is lowest.", "r²SCAN+U can choose the wrong magnetic order, or give one to a crystal that really has none.", "With a U, an order of the d orbitals can distort a crystal far more than it really does."], "caution": "Some of these results are doubtful; see the notes after them.", "structure": {"cell": {"a": 10.53, "b": 5.781, "c": 4.458, "beta": 90.06}, "sites": [["K", "4i", 0.3279, 0, 0.7083], ["W", "2a", 0, 0, 0], ["F", "4i", 0.1682, 0, 0.2206], ["F", "8j", 0.0814, 0.2451, 0.7664]], "relaxed_in": "r²SCAN+U (U = 3 eV on W)", "starting_structure": "a calculated one, made by putting other elements into a structure from the Materials Project or the Crystallography Open Database and relaxing it with the learned potential PET-OMat"}, "values": {"refractive_index_at_long_wavelengths": 1.54, "electronic_permittivity": 2.39, "refractive_index_at_589_nm": 1.56, "refractive_index_at_589_nm_by_polarisation": {"at 27° from c": 1.54, "at 28° from a": 1.57, "at 4° from b": 1.57}, "birefringence_at_long_wavelengths": 0.029, "birefringence_at_589_nm": 0.031, "abbe_number": null, "onset_of_direct_absorption_at_1_per_μm_eV": 4.15, "onset_above_band_gap_eV": 2.01, "onset_of_direct_absorption_at_10_per_μm_eV": 6.5, "direct_absorption_at_589_nm_per_μm": 0, "efficiency_of_an_ideal_solar_cell_0.5_μm_thick_by_direct_absorption_percent": 0.2}, "ground_state": {"method": "r²SCAN+U", "program": "dft", "energy_above_hull_meV_per_atom": 0, "magnetic_order": "antiferromagnetic"}, "notes_on_the_results": {"notes": ["Every transition is moved down by 0.22 eV, which makes the least direct gap 2.16 eV, as in HSE06. That is also its band gap, to within 0.02 eV.", "The transition across r²SCAN+U's least direct gap is forbidden or nearly so: its Kane energy 2|p|²/m is under 0.01 eV. No transition at that point up to 3.0 eV higher has a mean Kane energy of 1 eV.", "Direct absorption that is under 1 per μm, but can still matter in a thick piece, begins at the least direct gap of 2.16 eV.", "Some polarisation reaches 1 per μm at 4.13 eV, but from 4.31 to 5.68 eV none does, and only at 6.42 eV do they all. The first polarisation lies along a and the last along b, 90° apart. In between, the strongest absorption falls back to 0.00 per μm, at 4.48 eV.", "Up to 9 eV, the mean ε₂, smoothed by 0.1 eV, has peaks of 1.1 at 6.8 eV, 1.6 at 7.8 eV and 1.1 at 8.7 eV.", "The mean index rises by 0.0097 from 656 to 486 nm, for an Abbe number of 57.9, which doesn't count, since the crystal absorbs at or near those wavelengths.", "Sunlight (AM1.5G) offers 11.5 mA/cm² above the band gap of 2.15 eV, of which a film 500 nm thick on a mirror, with no reflection at its front, absorbs 0.1. With only the radiative loss of a perfect absorber with that gap, a film's efficiency would be 0.2%.", "A weaker band lies below the main absorption, and the onset at 1 per μm may be either's.", "The remaining notes are on the crystal's structure and ground state.", "The crystal's relaxation began in space group P-3m1 with 9 atoms in the primitive cell, and didn't keep that symmetry.", "The lowest calculated mixture of competing phases rests on the fitted energy of W, with which that metal's compounds are usually off by 0.1 eV for each of its atoms, and seldom by over 0.3. Alloys and other metal-rich compounds of W are left out in r²SCAN+U, and one of them might lower the mixture."]}, "run_times": {"this_property": ["HSE06 single point with band energies (18 atoms, 30 k-points, bands at 4 k-points, spin-polarised): 45 s on 16 vCPUs (AMD EPYC).", "PBEsol+U single point, 2 runs (18 atoms, 16 k-points, spin-polarised): 5 to 11 s each on 4 vCPUs (Intel Xeon).", "PBEsol+U search for the lowest filling of the orbitals (18 atoms, 16 k-points, spin-polarised, light settings): 27 s on 4 vCPUs (AMD EPYC 9R45).", "HSE06 single point with band energies (18 atoms, 30 k-points, bands at 4 k-points, spin-polarised): 3.7 min on 16 vCPUs (AMD EPYC).", "r²SCAN+U single point with independent-particle optics (18 atoms, 180 k-points, 90-point k-mesh for the optics, 141 bands, k·p interpolation between the k-points, spin-polarised): 52 s on 16 vCPUs (Intel Xeon).", "r²SCAN+U single point with independent-particle optics (18 atoms, 180 k-points, 1 k-point for the optics, 37 empty bands, spin-polarised): 52 s on 16 vCPUs (Intel Xeon).", "Together these used 1.7 vCPU-hours."]}}